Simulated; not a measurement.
{"formula": "WMo3Se8", "space_group": "P-6m2", "property": "piezoelectric response", "method": {"name": "r²SCAN+rVV10, from the Berry phases and stresses of strained cells, the Born charges and the vibrations at Γ, at 0 K, with the response to a field in r²SCAN", "program": "dft", "known_error": "In our tests of r²SCAN on three crystals like wurtzite, d₃₃ was 2 to 20% from the measured one, and a soft crystal's coefficients, or those whose electrons' and atoms' parts largely cancel, can be much further off."}, "notes": ["The coefficients are the independent ones of one domain, in Voigt's notation, with x along a and y in the plane of a and b. e is for a held strain, and d for a free crystal.", "The values leave out spin–orbit coupling."], "caution": "Some of these results are doubtful; see the notes after them.", "values": {"largest_longitudinal_e_C_per_m2": 0.04, "largest_longitudinal_d_pC_per_N": 0.3, "largest_shear_d_pC_per_N": 0.6, "size_of_hydrostatic_d_pC_per_N": 0.0, "largest_longitudinal_g_mV_m_per_N": 2.2, "largest_thickness_coupling_k2_percent": 0.0, "largest_shear_thickness_coupling_k2_percent": 0.0, "largest_clamped_film_e31f_C_per_m2": 0.05, "largest_harvesting_figure_GPa": 0.0, "e_C_per_m2": {"e22": 0.04}, "d_pC_per_N": {"d22": 0.3}, "elastic_constants_GPa": {"C11": 190, "C12": 45.1, "C13": 11.3, "C33": 47.9, "C44": 15.7}}, "structure": {"cell": {"a": 3.304, "c": 26.215}, "sites": [["W", "1a", 0, 0, 0], ["Mo", "1b", 0, 0, 0.5], ["Mo", "2h", "1/3", "2/3", 0.2502], ["Se", "2g", 0, 0, 0.187], ["Se", "2g", 0, 0, 0.3135], ["Se", "2h", "1/3", "2/3", 0.0635], ["Se", "2h", "1/3", "2/3", 0.4368]], "relaxed_in": "r²SCAN+rVV10", "starting_structure": "an ordered model of a disordered alloy, made by putting other elements into a structure from the Materials Project or the Crystallography Open Database and relaxing it with the learned potential PET-OMat"}, "ground_state": {"method": "r²SCAN+rVV10", "program": "dft", "energy_above_hull_meV_per_atom": 0, "magnetic_order": "none"}, "notes_on_the_results": {"notes": ["The longitudinal e is largest in size along the lattice's [1 −1 0], at +0.04 C/m². Of that, +0.03 comes from the electrons with the atoms held, and +0.01 from the atoms' shifts.", "A plate's most nearly longitudinal thickness vibration has a coupling k² of under 0.1%, however the plate is cut. A shear thickness vibration's k² is under 0.1% in any cut.", "In a film that its substrate holds in the plane, the transverse coefficient e₃₁,f, which is the charge on its faces for a stretch in the plane, is up to 0.05 C/m² in size, with the film's normal along the lattice's [1 −1 0]. With that normal, e₃₁,f is −0.05 C/m² for a stretch along (x, y, z) = (0.50, 0.87, 0.00), against 0.00 for one across that. Of the −0.05, −0.04 comes from the electrons with the atoms held, and −0.01 from the atoms' shifts. The harvesting figure e₃₁,f²/ε is under 0.1 GPa.", "In size, the largest longitudinal d is 0.3 pC/N, along the lattice's [1 −1 0]. The largest voltage coefficient g of a plate with electrodes on its faces, which is d over the free crystal's permittivity, both along its normal, is 2.2 mV m/N, along the lattice's [1 −1 0]. The largest shear coefficient of any cut is 0.6 pC/N in size, with the field along a, and the shear in a plane that contains the field. The crystal isn't polar, so an equal pressure on all sides gives no polarisation.", "No total e here reaches 0.1 C/m², and two programs' values can differ by 0.02 C/m², so e and the figures that follow from it are rough.", "The lowest vibration at Γ, at 16 cm⁻¹, is too near zero to tell whether the crystal would distort.", "The remaining notes are on the crystal's structure and ground state.", "At its size, the gap in r²SCAN+rVV10 is typically 20 to 40% too narrow, by our tests, and can be under half the real one."]}, "run_times": {"this_property": ["r²SCAN+rVV10 finite-difference Γ-point phonons with their ground state (12 atoms, 200 k-points): 2.4 min on 16 vCPUs (AMD EPYC).", "r²SCAN DFPT permittivity and Born charges with their ground state (12 atoms, 200 k-points, 200-point k-mesh for the density and further k-points of its own for the field's response): 38 s on 16 vCPUs (AMD EPYC).", "r²SCAN+rVV10 single point with Berry-phase polarisation, 3 runs (12 atoms, 200 k-points): 2.9 to 3.0 min each on 4 vCPUs (Intel Xeon), summing to 9.0 min.", "r²SCAN+rVV10 single point with Berry-phase polarisation, 2 runs (12 atoms, 200 k-points): 61 to 71 s each on 16 vCPUs (AMD EPYC).", "Together these used 2.0 vCPU-hours."]}}